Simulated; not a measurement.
{"formula": "MgAlTiS4", "space_group": "Imma", "property": "magnetic ordering temperature, exchange couplings and magnons", "method": {"name": "r²SCAN fit to collinear orders' energies, with a classical Monte Carlo", "program": "The DFT code and UppASD 6.0.2", "known_error": "On insulators in our tests, it came within a quarter of the measured ordering temperature for 8 of 17, and was mostly too high."}, "notes": ["These values belong to the calculated collinear order, which may well not be the real one, and another order would have others.", "The couplings are from the energies of collinear orders, with the relaxed crystal held. 14 runs were made, in cells of up to 28 atoms. The k-meshes have 72 to 125 points.", "The Curie–Weiss temperature is much rougher than an ordering temperature, and can have the wrong sign where couplings compete.", "With the same couplings, quantum spins S would have mean-field and Curie–Weiss temperatures (S + 1)/S times as large as these classical ones.", "The remaining notes are on the crystal's structure and ground state.", "r²SCAN can choose the wrong magnetic order, or give one to a crystal that really has none."], "caution": "Some of these results are doubtful; see the notes after them.", "structure": {"cell": {"a": 7.211, "b": 7.231, "c": 10.476}, "sites": [["Mg", "4e", 0, 0.25, 0.6233], ["Al", "4a", 0, 0, 0], ["Ti", "4c", 0.25, 0.25, 0.25], ["S", "8h", 0, 0.0132, 0.2331], ["S", "8i", 0.226, 0.25, 0.0108]], "relaxed_in": "r²SCAN", "starting_structure": "a calculated one from the Materials Project"}, "values": {"neel_temperature_K": null}, "ground_state": {"method": "r²SCAN", "program": "dft", "energy_above_hull_meV_per_atom": 63, "magnetic_order": "antiferromagnetic"}, "notes_on_the_results": {"notes": ["The fit is too poor for any of the figures below to be given as a value. Such a misfit comes from couplings of more than two spins, from orbitals that are filled differently in different orders, or from longer couplings than could be fitted.", "They are fitted to E = −Σ J e·e over pairs of unit vectors, so a positive J favours parallel spins. There are 6 couplings, out to 7.3 Å, which take in those of longer bonds. Of the couplings, 4 are too small to tell from none, and taken as none. The fit misses the energies by 2.6 meV per spin, where those energies span 12 meV per spin. The spins are Ti 1.0 μB, by the orders' net moments. In this method it is a metal, whose couplings can reach much further than these cells show, so the fit is rougher than an insulator's.", "The chief couplings in meV, each with the first atom's number of such neighbours and how their spins lie: Ti–Ti −3.11 (2 at 3.61 Å, opposed), +2.82 (2 at 7.21 Å, parallel).", "All of one atom's couplings add up to: Ti +11.9 meV. In such a sum each counts as positive where it favours this order. In the model, parallel spins lie 6.2 meV per spin above this order, with the structure held.", "In the model this order is stable against every small turn, so no spiral, canting or other order lies lower.", "In a classical Monte Carlo (UppASD) it orders at 1.9 K, against 46 K in mean field. Its couplings of over a twentieth of the strongest join the spins only into chains. The Monte Carlo's figure then rests on what little holds the order together, and on the shape of the sample that was simulated, so it isn't given as a value. Whether and where the real crystal orders would also depend on quantum fluctuations and on the anisotropy, which is left out. The Curie–Weiss temperature is −2.3 K.", "Magnons, by UppASD's linear spin-wave theory without anisotropy: their band is 35 meV wide, and long waves travel at 15 km/s in the fastest direction. The long waves' speed in the slowest direction couldn't be settled. The higher magnons would be broadened by the electrons' spin flips. The model holds these small moments at a fixed size, so its magnons may be far off.", "The remaining notes are on the crystal's structure and ground state.", "Calculated moments can open a gap as narrow as this crystal's in one that is really a metal, as r²SCAN's do in TaSe₂, though a real gap may also be wider."]}, "run_times": {"this_property": ["r²SCAN single point, 14 runs (spin-polarised): from 9 s (14 atoms, 5×5×5 k-mesh) to 48 s (28 atoms, 75 k-points) on 16 vCPUs (AMD EPYC), summing to 5.7 min.", "UppASD, classical Heisenberg Monte Carlo temperature scan with the model's ground state and spin waves (2 spins and 4 couplings per cell, supercells of some thousands of spins): 29 s on 16 vCPUs (AMD EPYC).", "Together these used 99 vCPU-minutes."]}}